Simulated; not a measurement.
{"formula": "CdIn2Br4", "space_group": "Pbam", "property": "effective masses", "method": {"name": "r²SCAN+rVV10 without spin–orbit coupling or phonons, as the bare bands' conductivity masses, averaged over each edge's carriers at 300 K", "program": "The DFT code and BoltzTraP2 26.3.1", "known_error": "In our tests against HSE06 with spin–orbit coupling, r²SCAN's mean masses were 8% off for the electrons of 12 semiconductors and 13% off for the holes of nine, which were mostly too light."}, "notes": ["A carrier's mass is the harmonic mean over directions.", "The distance to the next band is the least at one k-point, among the states within 0.1 eV of the edge.", "Spin–orbit coupling on its heavy atoms can change the masses markedly.", "Coordinates of k are in the reciprocal axes of the conventional cell.", "The remaining notes are on the crystal's structure and ground state.", "The gap of a halide in r²SCAN+rVV10 is typically 25 to 35% too narrow, by our tests."], "caution": "Some of these results are doubtful; see the notes after them.", "structure": {"cell": {"a": 8.886, "b": 12.197, "c": 4.123}, "sites": [["Cd", "2a", 0, 0, 0], ["In", "4h", 0.0846, 0.3249, 0.5], ["Br", "4g", 0.1409, 0.801, 0], ["Br", "4h", 0.1871, 0.0761, 0.5]], "relaxed_in": "r²SCAN+rVV10", "starting_structure": "a calculated one from the Alexandria database"}, "values": {"electron_mass_mₑ": 0.57, "electron_masses_by_direction_mₑ": {"along c": 0.25, "along a": 0.96, "along b": 4.2}, "electron_density_of_states_mass_mₑ": 1.2, "effective_density_of_conduction_states_at_300_K_per_cm3": 3.2e+19, "conduction_bottom_at": "zone-boundary point k = (0, 0, 0.5)", "distance_to_the_next_conduction_band_eV": 0.0, "hole_mass_mₑ": 0.84, "hole_masses_by_direction_mₑ": {"along a": 0.5, "along c": 0.75, "along b": 4.2}, "hole_density_of_states_mass_mₑ": 1.3, "effective_density_of_valence_states_at_300_K_per_cm3": 3.9e+19, "valence_top_at": "Γ", "distance_to_the_next_valence_band_eV": 0.0}, "ground_state": {"method": "r²SCAN+rVV10", "program": "dft", "energy_above_hull_meV_per_atom": 21, "magnetic_order": "none"}, "notes_on_the_results": {"notes": ["HSE06 puts the valence top at zone-boundary point k = (0, 0, 0.5), so the holes' masses may differ from these."]}, "run_times": {"this_property": ["r²SCAN+rVV10 single point with band energies, 6 runs (14 atoms, 30 k-points): from 6 s (bands at 30 k-points) to 35 s (bands at 168 k-points) on 16 vCPUs, summing to 1.9 min.", "r²SCAN+rVV10 single point with band energies (14 atoms, 30 k-points, bands at 1 k-point): 20 s on 4 vCPUs (Intel Xeon).", "BoltzTraP2, band interpolation and Boltzmann transport (14 atoms, 4 bands, 566 irreducible k-points): 12 s on 4 vCPUs (AMD EPYC).", "Together these used 33 vCPU-minutes."]}}